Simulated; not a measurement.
{"formula": "Li4YOsO6", "space_group": "C2", "property": "magnetic ordering temperature, exchange couplings and magnons", "method": {"name": "r²SCAN fit to collinear orders' energies, with a classical Monte Carlo", "program": "The DFT code and UppASD 6.0.2", "known_error": "On insulators in our tests, it came within a quarter of the measured ordering temperature for 8 of 17, and was mostly too high."}, "notes": ["The couplings are from the energies of collinear orders, with the relaxed crystal held. 10 runs were made, in cells of up to 24 atoms. The k-meshes have 40 to 50 points.", "They are fitted to E = −Σ J e·e over pairs of unit vectors, so a positive J favours parallel spins. There are 5 couplings, out to 6.9 Å, which take in those of longer bonds. They have as many terms as there are energies, so nothing tests the fit.", "The magnons are from linear spin-wave theory without anisotropy.", "The Curie–Weiss temperature is much rougher than an ordering temperature, and can have the wrong sign where couplings compete.", "A coupling's neighbours are the number of such pairs that an atom of its first site has, on average.", "With the same couplings, quantum spins S would have mean-field and Curie–Weiss temperatures (S + 1)/S times as large as these classical ones.", "The values leave out spin–orbit coupling.", "The remaining notes are on the crystal's structure and ground state.", "With spin–orbit coupling a gap in r²SCAN is usually too narrow, so it needn't be nearer the real one than the gap without.", "The magnetic orders were compared without spin–orbit coupling, which is strong on Os, and can change which is lowest.", "r²SCAN can choose the wrong magnetic order, or give one to a crystal that really has none."], "caution": "The crystal's structure or ground state is in some doubt; see the notes after the results.", "values": {"neel_temperature_K": 12, "mean_field_temperature_K": 19, "curie_weiss_temperature_K": -29, "model_keeps_the_order": true, "magnon_bandwidth_meV": 3.8, "fastest_magnon_speed_km_per_s": 2.4, "slowest_magnon_speed_km_per_s": 0.9, "mean_spins_with_what_they_induce_μB": {"Os": 3.0}, "chief_couplings": [{"pair": "Os–Os", "distance_Å": 5.15, "neighbours": 2, "spins": "opposed", "J_meV": -1.53}, {"pair": "Os–Os", "distance_Å": 5.32, "neighbours": 2, "spins": "parallel", "J_meV": -0.43}, {"pair": "Os–Os", "distance_Å": 5.44, "neighbours": 4, "spins": "opposed", "J_meV": -0.46}, {"pair": "Os–Os", "distance_Å": 6.19, "neighbours": 2, "spins": "opposed", "J_meV": -0.62}, {"pair": "Os–Os", "distance_Å": 6.92, "neighbours": 4, "spins": "parallel", "J_meV": -0.12}]}, "structure": {"cell": {"a": 5.32, "b": 9.48, "c": 5.154, "beta": 107.57}, "sites": [["Li", "2a", 0, 0, 0], ["Li", "2a", 0, 0.2811, 0], ["Li", "2a", 0, 0.6781, 0], ["Li", "2b", 0, 0.8138, 0.5], ["Y", "2b", 0, 0.4793, 0.5], ["Os", "2b", 0, 0.1485, 0.5], ["O", "4c", 0.2128, 0.0003, 0.7351], ["O", "4c", 0.2353, 0.1508, 0.2658], ["O", "4c", 0.2238, 0.2972, 0.7356]], "relaxed_in": "r²SCAN", "starting_structure": "a calculated one from the Open Quantum Materials Database"}, "ground_state": {"method": "r²SCAN", "program": "dft", "energy_above_hull_meV_per_atom": 35, "magnetic_order": "antiferromagnetic"}, "notes_on_the_results": {"notes": ["All of one atom's couplings add up to: Os +4.80 meV. In such a sum each counts as positive where it favours this order. In the model, parallel spins lie 6.2 meV per spin above this order, with the structure held.", "In the model this order is stable against every small turn, so no spiral, canting or other order lies lower.", "The remaining notes are on the crystal's structure and ground state.", "Without a U, the gap in r²SCAN of a compound with moments on an open d shell can be several times too narrow."]}, "run_times": {"this_property": ["r²SCAN single point, 6 runs (24 atoms, 40 k-points, spin-polarised): 28 to 47 s each on 4 vCPUs (Intel Xeon), summing to 3.6 min.", "r²SCAN single point, 4 runs (24 atoms, spin-polarised): from 15 s to 23 s (both of those: 50 k-points) on 16 vCPUs (Intel Xeon), summing to 73 s.", "UppASD, classical Heisenberg Monte Carlo temperature scan with the model's ground state and spin waves (2 spins and 14 couplings per cell, supercells of some thousands of spins): 14 s on 16 vCPUs (Intel Xeon).", "Together these used 38 vCPU-minutes."]}}